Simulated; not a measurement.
{"material": "amorphous Ta₇₁Al₁₈Ba₁₁ oxide", "family": "optical oxide films and glasses", "design": {"base": "Ta", "second": "Al", "second_percent": 18, "third": "Ba", "third_percent": 11, "fourth": null, "fourth_percent": 0}, "nominal_atomic_percent": {"Al": 5.71, "Ba": 3.49, "O": 68.3, "Ta": 22.5}, "method": "The learned potential PET-MAD-S 1.6 cooled 6 melts of about 99 atoms (starting temperature 4000 to 4500 K) at 89 to 99 K/ps, with its pressure corrected to DFT's, to 45% of their starting temperature, and then to 300 K in a few ps. r²SCAN+rVV10 then relaxed each glass's atoms and volume at 0 K. Springs kept the hot anions from pairing. So fast a quench leaves more disorder than a real glass has, and the composition may really crystallise or unmix. VASP then calculated the cells in r²SCAN+rVV10 at one k-point, without spin. A cell counts as relaxed if no force is over 0.15 eV/Å. A learned potential proposes how the ions follow a strain or a field, and directions in which it slides are pinned. That can leave one cell's modulus a fifth too high. The moduli are Voigt's averages, an upper bound. Neighbours are counted within 1.32 times the cation's usual distance to its three nearest anions, and their means are over the cations. The mean bond length averages each kind of bond's median. The formation energy is from the elements' crystals and molecules, whose runs had their own cutoff and k-meshes, with no correction. The electrons' responses are plain r²SCAN's. The spectrum is of independent electrons on a finer mesh, with the empty bands raised by HSE06's shift. Tauc's line is fitted where α is 30,000 to 200,000 per cm, and no gap is given where it ends well below the cells' lowest transitions. The index is at 633 nm, from ε∞ in a finite field, with that spectrum's dispersion.", "check_against_measurements": {"summary": "Against measurements on dense films and bulk glasses of oxides and oxynitrides, this method's mean error, and its root-mean-square error in a change, were: density 1% low and 5% (45 cases); Young's modulus 18% low and 21% (29 cases); index 1% high and 3% (34 cases); dielectric constant κ 3% low and 37% (76 cases); Tauc gap 13% low and 23% (31 cases, and 1 with no value). Over amorphous materials of all sorts, they were 1% high and 2% for 50 bond lengths, and 1% high and 13% for 53 coordination numbers. No formation energy or thermal conductivity was compared.", "properties": {"density": {"bar": "met", "least_change_taken_as_resolved": "12%"}, "Young's modulus": {"bar": "missed, with an error in a change of 21% (23% among films), against a bar of 11% and 64% for predicting no change", "least_change_taken_as_resolved": "26%"}, "refractive index": {"bar": "missed, with an error in a change of 4.1% among films, against a bar of 3.5% and 19% for predicting no change", "least_change_taken_as_resolved": "7%"}, "dielectric constant κ": {"bar": "missed, with an error in a change of 37% (45% among films), against a bar of 15% and 90% for predicting no change", "least_change_taken_as_resolved": "57%"}, "Tauc gap": {"bar": "missed, with an error in a change of 23%, against a bar of 9% and 39% for predicting no change", "least_change_taken_as_resolved": "26%"}, "mean bond length": {"bar": "missed, with an error in a change of 2.7% among films, against a bar of 2% and 22% for predicting no change", "least_change_taken_as_resolved": "4%"}, "mean coordination number": {"bar": "missed, with an error in a change of 13% (15% among films), against a bar of 10% and 69% for predicting no change", "least_change_taken_as_resolved": "17%"}}}, "density_g_per_cm3": {"mean": 6.806, "standard_error": 0.043, "cells": 6}, "youngs_modulus_gpa": {"mean": 87.959, "standard_error": 5.081, "cells": 6}, "refractive_index": {"mean": 1.983, "standard_error": 0.009, "cells": 4}, "static_dielectric_constant": {"mean": 15.677, "standard_error": 0.557, "cells": 4}, "tauc_gap_ev": {"mean": 4.829, "standard_error": 0.053, "cells": 4}, "mean_coordination": {"mean": 5.772, "standard_error": 0.08, "cells": 6}, "mean_bond_length_angstrom": {"mean": 2.088, "standard_error": 0.012, "cells": 6}, "formation_energy_ev_per_atom": {"mean": -3.111, "standard_error": 0.01, "cells": 6}, "reuss_lower_bound_on_youngs_modulus_gpa": 79.535, "neighbours": {"Al": {"O": {"number": 4.412, "median_distance_angstrom": 1.79}}, "Ba": {"O": {"number": 8.333, "median_distance_angstrom": 2.861}}, "O": {"Al": {"number": 0.369, "median_distance_angstrom": 1.79}, "Ba": {"number": 0.43, "median_distance_angstrom": 2.861}, "Ta": {"number": 1.882, "median_distance_angstrom": 1.969}}, "Ta": {"O": {"number": 5.716, "median_distance_angstrom": 1.969}}}, "spectrum": {"note": "Near and below the gap it includes the defect states that so fast a quench leaves.", "photon_energy_ev": [3.8, 4.3, 4.8, 5.3, 5.8, 6.3, 6.8, 7.3, 7.8], "epsilon_2": [0.0, 0.0, 0.043, 0.481, 1.834, 3.493, 4.442, 4.696, 4.442]}, "notes_on_the_results": {"remarks": ["HSE06's highest filled and lowest empty levels at Γ, which may be a defect's, lie 4.62, 4.72, 4.68, 4.69 eV apart in the cells. It puts the six levels on each side of the gap 1.07 eV further apart, on average, than r²SCAN does.", "Tauc's line is fitted to the cells' mean r²SCAN spectrum of independent electrons, raised by that much, where α is 30,000 to 200,000 cm⁻¹. α first reaches 10,000 cm⁻¹ at 4.95 eV and 100,000 cm⁻¹ at 5.50 eV.", "The cells' own indices are 1.974, 1.993, 1.964, 2.002, and those cells' mean density is 6.797 g/cm³."]}, "run_times": ["melt and quench on the learned potential PET-MAD-S 1.6 (with VASP's single points, to correct its pressure), 6 runs (98 to 101 atoms): 7,624 to 13,702 s each on 4 vCPUs (AMD EPYC).", "r²SCAN+rVV10 relaxation in VASP, 6 runs (98 to 101 atoms): 936 to 1,885 s each on 16 vCPUs (AMD EPYC).", "r²SCAN response to a field in VASP, 4 runs (98 to 101 atoms): 1,227 to 4,126 s each on 16 vCPUs (AMD EPYC, Intel Xeon).", "r²SCAN response to a field in VASP (again, by damped steps, as the Born charges had missed their sum rule) (98 atoms): 1,628 s on 16 vCPUs (Intel Xeon).", "r²SCAN+rVV10 force constants in VASP, 4 runs (98 to 101 atoms): 769 to 1,509 s each on 16 vCPUs (AMD EPYC).", "r²SCAN+rVV10 elastic constants in VASP, 6 runs (98 to 101 atoms): 694 to 1,418 s each on 16 vCPUs (AMD EPYC, Intel Xeon).", "HSE06 levels in VASP, 4 runs (98 to 101 atoms): 307 to 357 s each on 16 vCPUs (AMD EPYC, Intel Xeon).", "r²SCAN optical spectrum in VASP, 4 runs (98 to 101 atoms): 603 to 957 s each on 16 vCPUs (AMD EPYC, Intel Xeon)."]}